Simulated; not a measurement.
{"formula": "NiMnI4", "space_group": "R-3m", "property": "Bader charges", "method": {"name": "r²SCAN+U+rVV10 (U = 2.4 eV on Ni and 1.7 eV on Mn), with Bader's analysis of the density", "program": "our DFT code", "known_error": "In our tests on over 100 crystals, our DFT code's and VASP's mean charges of an element differed by 0.01 e in the median, and by about 0.3 e at most, in perchlorates, where our DFT code's match a calculation with all the electrons."}, "notes": ["Sites are numbered by element in the order of the structure's list, and are given only where an element's atoms differ by 0.05 e or more.", "A Bader charge is not an oxidation state: in a salt it's usually smaller, and in an alloy it also counts how the atoms share the space.", "Our own script averages the atoms' charges, and gives any maximum of the density on a bond between two like atoms of a non-metal or metalloid to those atoms.", "The values leave out spin–orbit coupling.", "The remaining notes are on the crystal's structure and ground state.", "In our tests on five chlorides and bromides, the gap in r²SCAN with a U was up to 1.5 eV too narrow.", "With spin–orbit coupling a gap in r²SCAN+U+rVV10 is usually too narrow, so it needn't be nearer the real one than the gap without.", "r²SCAN+U+rVV10 can choose the wrong magnetic order, or give one to a crystal that really has none."], "structure": {"cell": {"a": 4.037, "c": 40.58}, "sites": [["Ni", "3a", 0, 0, 0], ["Mn", "3b", 0, 0, 0.5], ["I", "6c", 0, 0, 0.2088], ["I", "6c", 0, 0, 0.3709]], "relaxed_in": "r²SCAN+U+rVV10 (U = 2.4 eV on Ni and 1.7 eV on Mn)", "starting_structure": "a calculated one, made by putting other elements into a structure from the Materials Project or the Crystallography Open Database and relaxing it with the learned potential PET-OMat"}, "values": {"mean_charges_e": {"Ni": 0.79, "Mn": 1.21, "I": -0.5}, "charges_of_unlike_sites_e": {"I1": -0.6, "I2": -0.4}, "mean_basin_volumes_Å3": {"Ni": 12.9, "Mn": 13.2, "I": 41.2}}, "ground_state": {"method": "r²SCAN+U+rVV10", "program": "our DFT code", "energy_above_hull_meV_per_atom": 9, "magnetic_order": "ferrimagnetic"}, "run_times": {"this_property": ["Our DFT code, r²SCAN+U+rVV10 single point with Bader charges (6 atoms, 242 k-points, spin-polarised): 2.5 min on 4 vCPUs (Intel Xeon)."]}}